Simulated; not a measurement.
{"formula": "TlPbI3", "space_group": "Cmcm", "property": "relaxed structure and ground state", "method": {"name": "B3LYP", "program": "dft", "in_general": "The crystal is relaxed with density functional theory in a plane-wave PAW code, using B3LYP, a hybrid functional that was fitted to molecules, with a fifth of exact exchange, with spin. DFT starts from a learned potential's guess (PET-MAD or PET-OMat) where that lies near the starting structure, and from the starting structure too where the guess goes far. A few collinear magnetic orders are tried wherever a moment survives, and the relaxation keeps the starting symmetry unless such an order lowers it. All this is at 0 K, for perfectly ordered crystals, without zero-point energy, spin–orbit coupling, a Hubbard U or long-range dispersion forces. Here r²SCAN relaxes each crystal first and searches its magnetic orders. B3LYP then relaxes it again on a coarser k-mesh, and its energy is corrected to the usual mesh by the change that r²SCAN shows between the two. In HSE06, where we tested it, that leaves an error of about 2 meV per atom in an insulator, and up to 20 in a metal. Where both functionals give a crystal no moments and a gap of over 0.15 eV, and r²SCAN shows that the coarser mesh displaces its structure, that is corrected in the same way.", "caveats": ["Spin–orbit coupling, which is left out, may narrow this gap. In our tests on 186 insulators with lead, pooled over methods from PBE and r²SCAN to hybrids and G₀W₀, it took 0.3 eV off the gap in the median, and up to 1.4."]}, "structure": {"cell": {"a": 4.794, "b": 16.008, "c": 12.188}, "sites": [["Tl", "4c", 0, 0.2556, 0.25], ["Pb", "4a", 0, 0, 0], ["I", "4c", 0, 0.9184, 0.25], ["I", "8f", 0, 0.3649, 0.5592]], "relaxed_in": "B3LYP", "starting_structure": "a measured one from the Crystallography Open Database", "before_relaxation": {"space_group": "Cmcm", "cell": {"a": 4.625, "b": 14.885, "c": 11.857}, "sites": [["Tl", "4c", 0, 0.2489, 0.25], ["Pb", "4a", 0, 0, 0], ["I", "4c", 0, 0.9224, 0.25], ["I", "8f", 0, 0.3564, 0.5565]]}}, "values": {"volume_Å3_per_atom": 46.77, "density_g_per_cm3": 5.63, "formation_energy_eV_per_atom": -0.812, "band_gap_eV": 3.35, "least_direct_gap_eV": 3.35, "magnetic_order": "none"}, "measured": ["Measured at an unlisted temperature: a = 4.625 Å, b = 14.885 Å and c = 11.857 Å (Zeitschrift für Naturforschung B 32, 975, 1977; COD 7221381). The relaxed volume is 14.6% larger. In the measured cell, the relaxed fractional coordinates put every atom within 0.14 Å of its measured place."], "notes_on_the_results": {"notes": ["Relaxed TlPbI₃: space group Cmcm, 10 atoms in the primitive cell, 46.77 Å³ per atom, 5.63 g/cm³", "Neighbours: Tl has 8 I (2 at 3.54, 4 at 3.86 and 2 at 4.15 Å). Pb has 6 I (4 at 3.31 and 2 at 3.32 Å) [PbI₆ octahedron, angles 87 to 93°]. I1 has 2 Pb at 3.32 Å and 2 Tl at 3.54 Å. I2 has 2 Pb at 3.31 Å (93° apart) and 3 Tl (2 at 3.86 and 1 at 4.15 Å).", "Formation energy: −0.812 eV per atom, from hcp Tl (space group P6_3/mmc), fcc Pb (space group Fm-3m) and solid I₂ (space group Cmce).", "Magnetism: no moments.", "r²SCAN had relaxed the crystal to 42.23 Å³ per atom.", "Band gap (B3LYP): 3.35 eV, direct, at the zone-boundary point k = (0, 1, 0). The valence bands are as high at a point near k = (0.21, 0, 0), to within 0.01 eV. Spin–orbit coupling, which is left out, may narrow this gap. In our tests on 186 insulators with lead, pooled over methods from PBE and r²SCAN to hybrids and G₀W₀, it took 0.3 eV off the gap in the median, and up to 1.4. On this structure r²SCAN's gap is 2.63 eV, and direct. Here k is in the reciprocal axes of the conventional cell."]}, "run_times": {"this_calculation": ["r²SCAN single point, 3 runs (10 atoms): from 13 s (12 k-points) to 36 s (96 k-points) on 4 vCPUs (AMD EPYC), summing to 64 s.", "r²SCAN relaxation (10 atoms, 24 k-points, 5 steps): 39 s on 4 vCPUs (AMD EPYC).", "r²SCAN relaxation (10 atoms, 96 k-points, 2 steps): 6 s on 16 vCPUs (AMD EPYC).", "B3LYP relaxation (10 atoms, 12 k-points, 6 steps): 35 s on 16 vCPUs (AMD EPYC).", "r²SCAN single point with band energies, 2 runs (10 atoms, 24 k-points): 36 s (bands at 31 k-points) and 51 s (bands at 44 k-points) on 4 vCPUs (AMD EPYC).", "B3LYP single point with band energies (10 atoms, 24 k-points, bands at 2 k-points): 56 s on 16 vCPUs (AMD EPYC).", "Together these used 39 vCPU-minutes."]}}